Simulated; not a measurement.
{"formula": "CdIn2GeAs4", "space_group": "I-42m", "property": "band gap under pressure", "method": {"name": "r²SCAN+rVV10, from cells of slightly less and more volume with the shape and atoms relaxed, at 0 K", "program": "dft", "known_error": "In our tests of r²SCAN on nine mostly stiff crystals without moments, the gap's dE/d ln V was on average 1.0 eV from the measured one and its dE/dP 7 meV per GPa, though a soft crystal's error per GPa can be many times that."}, "caution": "The crystal's structure or ground state is in some doubt; see the notes after the results.", "structure": {"cell": {"a": 6.022, "c": 11.698}, "sites": [["Cd", "2a", 0, 0, 0], ["In", "4d", 0, 0.5, 0.25], ["Ge", "2b", 0, 0, 0.5], ["As", "8i", 0.235, 0.235, 0.3812]], "relaxed_in": "r²SCAN+rVV10", "starting_structure": "a calculated one from the Alexandria database"}, "values": {"gap_slope_with_pressure_meV_per_GPa": 89.3, "gap_slope_with_log_volume_eV": -5.51, "least_direct_gap_slope_with_log_volume_eV": -5.51, "hydrostatic_bulk_modulus_GPa": 61.7}, "ground_state": {"method": "r²SCAN+rVV10", "program": "dft", "energy_above_hull_meV_per_atom": 6, "band_gap_eV": 0.14, "magnetic_order": "none"}, "notes_on_the_results": {"notes": ["With 1% less and more volume (steps of 0.01 in ln V), and the shape and atoms relaxed, the pressure changes by +0.63 and −0.60 GPa, which is a bulk modulus of 61.7 GPa. Each 1% of volume changes a by 0.32% and c by 0.36%.", "The r²SCAN+rVV10 gap changes by +56 meV when squeezed and by −55 meV when stretched, so dE/d ln V is −5.51 eV and dE/dP is 89.3 meV per GPa.", "The gap stays direct, so the least direct gap has nearly the same slope.", "The remaining notes are on the crystal's structure and ground state.", "In r²SCAN+rVV10, a gap as narrow as this crystal's is often half the real one, or less."]}, "run_times": {"this_property": ["r²SCAN+rVV10 relaxation in a fixed cell, 7 runs (8 atoms, 200 k-points): from 8 s (1 step) to 40 s (3 steps) on 16 vCPUs, summing to 2.0 min.", "r²SCAN+rVV10 single point with band energies, 2 runs (8 atoms, 5×5×5 k-mesh, bands at 70 k-points): 37 to 40 s each on 4 vCPUs (Intel Xeon).", "r²SCAN+rVV10 single point with band energies (8 atoms, 200 k-points, bands at 112 k-points): 16 s on 16 vCPUs (Intel Xeon).", "Together these used 41 vCPU-minutes."]}}